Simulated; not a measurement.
{"formula": "BaCa2Pt2", "space_group": "I4/mmm", "property": "relaxed structure and formation energy", "method": {"name": "r²SCAN", "program": "our DFT code", "known_error": "On alloys and other crystals with few anions or none in our tests, it missed measured formation enthalpies by 0.05 eV per atom and volumes by 1.5% on average. Its competing phases and elements may have used any of our builds. Put on one zero, their energies agreed within 0.13 meV per atom in nine of ten, but about one magnetic run in fifty ended in another state."}, "notes": ["A learned potential took the relaxation's first steps, and DFT finished it. No distortion of lower symmetry was looked for, except any that an order of spins or orbitals brings, so the crystal may be unstable against one.", "The values with spin–orbit coupling rest on a further run, with no atom moved. All the others leave it out. In our tests on six compounds, our DFT code and VASP differed by 0.01 eV per atom on average in the coupling's effect on the formation energy.", "The hull is built from a list of measured and predicted phases of these elements, in the same method. Most of those were relaxed by a learned potential and then loosely by DFT, which in a few left the potential's cell as it was.", "In our tests the cohesive energies of 22 transition metals missed by 0.4 eV per atom on average, and a compound carries its elements' errors in proportion.", "The states at the Fermi level are averaged over about 0.1 eV.", "The formation energy is relative to bcc Ba, fcc Ca and fcc Pt."], "structure": {"cell": {"a": 4.705, "c": 12.598}, "sites": [["Ba", "2a", 0, 0, 0], ["Ca", "4d", 0, 0.5, 0.25], ["Pt", "4e", 0, 0, 0.3939]], "relaxed_in": "r²SCAN", "before_relaxation": {"source": "a calculated one from the Open Quantum Materials Database", "space_group": "I4/mmm", "cell": {"a": 4.684, "c": 12.651}, "sites": [["Ba", "2a", 0, 0, 0], ["Ca", "4d", 0, 0.5, 0.25], ["Pt", "4e", 0, 0, 0.3929]]}}, "values": {"formation_energy_eV_per_atom": -0.812, "energy_above_hull_meV_per_atom": 63, "cohesive_energy_eV_per_atom": 4.33, "band_gap_eV": 0.0, "states_at_fermi_level_per_eV_per_atom": 0.54, "unenhanced_sommerfeld_coefficient_mJ_per_K2_per_mol_of_atoms": 1.28, "density_g_per_cm3": 7.24, "volume_Å3_per_atom": 27.88, "magnetic_order": "none", "formation_energy_with_spin_orbit_eV_per_atom": -0.77, "band_gap_with_spin_orbit_eV": 0.0, "states_at_fermi_level_with_spin_orbit_per_eV_per_atom": 0.53, "dimensions_of_bonding": 3, "is_polar": false, "nearest_neighbours_Å": {"Pt–Pt": 2.67, "Ca–Pt": 2.97, "Ba–Pt": 3.59}, "neighbours": {"Ba": "8 Pt at 3.59 Å and 8 Ca at 3.93 Å", "Ca": "4 Pt at 2.97 Å, 4 Ca at 3.33 Å and 4 Ba at 3.93 Å [distorted cuboctahedron]", "Pt": "1 Pt at 2.67 Å, 4 Ca at 2.97 Å and 4 Ba at 3.59 Å"}, "lowest_mixture_of_other_formulas": [{"formula": "Ca3Pt2", "space_group": "R-3", "share_of_atoms": 0.5, "formation_energy_eV_per_atom": -0.911, "structure_is_from": "the Materials Project"}, {"formula": "Ba2Ca3Pt4", "space_group": "P2_1/c", "share_of_atoms": 0.3, "formation_energy_eV_per_atom": -0.916, "structure_is_from": "Alexandria"}, {"formula": "Ba2Pt", "space_group": "R-3m", "share_of_atoms": 0.2, "formation_energy_eV_per_atom": -0.723, "structure_is_from": "Alexandria"}], "energy_above_that_mixture_meV_per_atom": 63}, "notes_on_the_results": {"notes": ["Another structure of this formula, one built by analogy with a form of Ca₂MgPt₂, in space group Immm, lies 89 meV per atom above the crystal.", "No lower state came from starting with parallel spins."]}, "run_times": {"relaxation_and_ground_state": ["The learned potential PET-MAD, first guess at the structure, which DFT may not use (5 atoms): 18 s on 4 vCPUs (AMD EPYC).", "Our DFT code, r²SCAN single point, 5 runs (5 atoms): from 6 s (243 k-points, light settings) to 19 s (800 k-points) on 4 vCPUs (Intel Xeon), summing to 66 s.", "Our DFT code, r²SCAN relaxation (5 atoms, 256 k-points, 5 steps): 24 s on 4 vCPUs (Intel Xeon).", "Our DFT code, r²SCAN single point with band energies (5 atoms, 400 k-points, bands at 153 k-points): 28 s on 4 vCPUs (Intel Xeon).", "Our DFT code, r²SCAN single point with density of states (5 atoms, 147 k-points, 1,176-point k-mesh for the density of states): 15 s on 4 vCPUs (Intel Xeon).", "Our DFT code, r²SCAN+SOC single point with density of states (5 atoms, 147 k-points, 1,176-point k-mesh for the density of states): 9 s on 16 vCPUs (AMD EPYC).", "Together these used 12 vCPU-minutes."]}}